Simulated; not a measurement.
{"formula": "Cs2FeSnBr6", "space_group": "Immm", "property": "effective masses", "method": {"name": "r²SCAN+U+rVV10 without spin–orbit coupling or phonons, as the bare bands' conductivity masses, averaged over each edge's carriers at 300 K", "program": "The DFT code and BoltzTraP2 26.3.1", "known_error": "We have no test on magnets, whose masses depend strongly on the functional and the U."}, "notes": ["A carrier's mass is the harmonic mean over directions.", "The distance to the next band is the least at one k-point, among the states within 0.1 eV of the edge.", "The masses are averaged over magnetic domains.", "Spin–orbit coupling on its heavy atoms can change the masses markedly.", "The moments are held in their order, which a real crystal may have lost at 300 K. Another order, even of nearly the same energy, can halve or double a heavy mass.", "These masses can depend strongly on the U, and with the same U two codes differed by a quarter in one of our tests. Real carriers in such a crystal may hop as small polarons, which are left out.", "The remaining notes are on the crystal's structure and ground state.", "In our tests on five chlorides and bromides, the gap in r²SCAN with a U was up to 1.5 eV too narrow.", "r²SCAN+U+rVV10 can choose the wrong magnetic order, or give one to a crystal that really has none.", "With a U, an order of the d orbitals can distort a crystal far more than it really does."], "values": {"electron_mass_mₑ": 1.2, "electron_masses_by_direction_mₑ": {"along a": 1.0, "along c": 1.2, "along b": 1.3}, "electron_density_of_states_mass_mₑ": 1.6, "effective_density_of_conduction_states_at_300_K_per_cm3": 5.2e+19, "distance_to_the_next_conduction_band_of_its_spin_eV": 0.12, "hole_mass_mₑ": 1.0, "hole_masses_by_direction_mₑ": {"along b": 1.0, "along a": 1.0, "along c": 1.1}, "hole_density_of_states_mass_mₑ": 2.1, "effective_density_of_valence_states_at_300_K_per_cm3": 7.4e+19, "distance_to_the_next_valence_band_of_its_spin_eV": 0.27}, "structure": {"cell": {"a": 7.787, "b": 7.828, "c": 11.092}, "sites": [["Cs", "4i", 0, 0, 0.2495], ["Fe", "2b", 0, 0.5, 0.5], ["Sn", "2d", 0.5, 0, 0.5], ["Br", "4j", 0.5, 0, 0.2387], ["Br", "8n", 0.2632, 0.2374, 0]], "relaxed_in": "r²SCAN+U+rVV10 (U = 2.5 eV on Fe)", "starting_structure": "a calculated one from the Open Quantum Materials Database"}, "ground_state": {"method": "r²SCAN+U+rVV10", "program": "dft", "energy_above_hull_meV_per_atom": 22, "magnetic_order": "antiferromagnetic"}, "notes_on_the_results": {"notes": ["The magnetic cell is twice as large as the crystal's primitive cell. That folds the bands, so the next band can be the same one, brought from another wavevector.", "The remaining notes are on the crystal's structure and ground state.", "The crystal's structure is within 0.1 Å of space group Fm-3m.", "The crystal's relaxation began in space group Fm-3m with 10 atoms in the primitive cell, and didn't keep that symmetry."]}, "run_times": {"this_property": ["r²SCAN+U+rVV10 single point with band energies, 7 runs (20 atoms, 64 k-points, spin-polarised): from 15 s (bands at 25 k-points) to 3.5 min (bands at 320 k-points) on 16 vCPUs, summing to 11 min.", "BoltzTraP2, band interpolation and Boltzmann transport (20 atoms, 10 bands, 462 irreducible k-points): 16 s on 4 vCPUs (AMD EPYC).", "Together these used 3.0 vCPU-hours."]}}